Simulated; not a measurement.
{"material": "amorphous Sb₅₅Te₃₅Se₁₀", "nominal_atomic_percent": {"Sb": 55.0, "Se": 10.0, "Te": 35.0}, "how_its_cells_were_made": "A learned potential (a NEP) cooled 6 melts of about 100 atoms (starting temperature 1200 K) at 0.7 to 6.3 K/ps, under 0.3 GPa, and another, PET-MAD, annealed them. VASP, in r²SCAN+rVV10 without spin, then relaxed each glass's atoms and volume at 0 K. The melts were cooled under a load, which was chosen to bring six trial glasses near their measured densities. So fast a quench leaves more disorder than a real glass has, and the composition may really crystallise or unmix.", "remarks": ["Some of these results are doubtful; see the notes after them."], "cell": "Number 2 of 5. One cell's values scatter about the glass's.", "atoms_in_the_cell": {"Sb": 54, "Se": 10, "Te": 34}, "structure": {"method": "A learned potential's quench, last relaxed in r²SCAN+rVV10 by our DFT code.", "cubic_cell_side_angstrom": 14.82, "positions_angstrom": {"Sb": [[12.23, 7.11, 3.43], [8.35, 7.63, 9.53], [5.32, 6.35, 4.03], [6.07, 0.32, 0.51], [13.16, 4.07, 10.22], [0.15, 10.77, 11.55], [3.09, 8.14, 7.93], [0.57, 12.96, 5.37], [3.78, 0.71, 13.58], [1.24, 5.21, 3.16], [7.47, 7.28, 1.24], [11.71, 2.27, 2.59], [12.72, 13.29, 2.18], [7.27, 13.26, 13.43], [0.28, 6.93, 13.96], [5.62, 9.44, 7.25], [10.76, 13.24, 0.06], [0.14, 10.32, 4.19], [3.72, 4.14, 6.77], [14.16, 4.95, 5.64], [4.26, 14.09, 10.48], [12.04, 3.17, 6.75], [12.76, 9.03, 5.61], [14.38, 11.18, 1.08], [1.18, 0.98, 7.36], [6.78, 6.69, 7.24], [4.95, 7.65, 12.16], [14.6, 3.35, 13.84], [2.51, 10.8, 5.74], [8.47, 4.99, 3.02], [2.21, 4.28, 10.73], [4.72, 2.01, 2.92], [3.54, 9.08, 1.46], [1.93, 11.6, 8.48], [1.0, 3.87, 7.82], [13.23, 12.91, 7.37], [1.57, 13.1, 0.15], [10.35, 1.86, 12.58], [9.18, 4.12, 9.92], [1.03, 0.32, 2.13], [3.37, 14.32, 3.65], [11.95, 4.25, 12.85], [8.66, 9.19, 3.08], [9.37, 7.25, 13.89], [12.78, 11.01, 13.38], [5.45, 14.78, 6.48], [5.83, 9.38, 14.44], [7.7, 13.88, 3.34], [8.19, 11.18, 6.49], [10.95, 10.3, 10.79], [12.35, 14.61, 12.84], [5.28, 2.94, 12.42], [14.07, 0.04, 9.35], [7.77, 12.6, 9.07]], "Se": [[13.63, 1.08, 14.72], [2.86, 9.74, 10.06], [4.82, 12.57, 8.42], [14.35, 3.7, 1.98], [0.82, 2.24, 11.58], [4.67, 6.16, 8.89], [14.18, 7.19, 6.92], [3.15, 6.43, 5.47], [6.58, 1.75, 4.76], [6.07, 12.58, 5.05]], "Te": [[8.87, 9.85, 12.8], [3.81, 6.08, 1.56], [6.85, 0.29, 11.24], [9.63, 0.76, 1.23], [5.53, 9.14, 4.05], [13.47, 0.97, 5.66], [7.22, 5.94, 12.29], [2.07, 9.09, 13.71], [3.73, 1.69, 9.07], [13.99, 10.48, 8.83], [7.78, 11.63, 1.55], [10.69, 4.66, 1.33], [0.09, 7.68, 2.15], [9.86, 13.46, 5.4], [7.05, 2.91, 14.58], [10.86, 1.8, 9.75], [11.23, 11.51, 3.8], [10.47, 13.0, 10.25], [10.0, 2.72, 4.88], [3.93, 12.38, 1.58], [7.64, 3.77, 7.69], [0.22, 6.32, 10.87], [2.41, 2.3, 0.61], [6.38, 9.56, 10.11], [2.48, 2.56, 4.63], [4.93, 11.78, 12.85], [12.75, 8.18, 12.96], [11.14, 8.9, 1.51], [9.5, 6.81, 4.97], [3.36, 5.09, 13.26], [8.01, 0.23, 7.66], [0.9, 13.52, 11.3], [10.11, 9.39, 8.06], [11.29, 5.83, 8.99]]}}, "density": {"method": "The volume that VASP's r²SCAN+rVV10 gave after the learned potential's quench.", "known_error": "It was about 4% under the measured density in 32 chalcogenide glasses and films.", "g_per_cm3": 5.97}, "thermal_conductivity": {"method": "Calculated by the harmonic theory of Allen and Feldman, in r²SCAN+rVV10 without spin, by our plane-wave PAW DFT code. That relaxed the cell's atoms again at its volume, to 0.003 eV/Å, and found its force constants by perturbation theory, at 300 eV and Γ. They were interpolated to 4×4×4 wavevectors, with the long-ranged forces of the Born charges. A mode's diffusivity sums its couplings to the others by the heat flux, and we gave that sum's delta function a Gaussian's standard deviation of 0.28 meV, which is four spacings of the lower half of the modes. The modes have Bose–Einstein statistics, and the structure is frozen at every temperature. Anharmonicity, the long free paths of sound waves, any electrons' heat and a film's interfaces are left out.", "known_error": "It usually reads low, and it failed its check on changes. For about 35 chalcogenide glasses and films at room temperature, it gave a median of about 0.75 of the measured value, and 0.6 to 1.15 for eight in ten. Most bulk selenides read about 0.7, as did Ge₂Sb₂Te₅, the best-measured film, while one laboratory's films and two Te-rich glasses mostly read high. It followed the changes among bulk Ge–Ga–Se glasses, but among like tellurides it did worse than assuming none. Other temperatures are unchecked, and many such glasses soften or crystallise below 600 K.", "cautions": ["Some of these results are doubtful; see the notes after them."], "at_300_k_w_per_m_k": 0.181, "along_x_y_and_z_at_300_k_w_per_m_k": [0.175, 0.172, 0.197], "by_temperature_w_per_m_k": {"100 K": 0.169, "150 K": 0.176, "200 K": 0.179, "250 K": 0.18, "300 K": 0.181, "400 K": 0.182, "500 K": 0.182, "600 K": 0.182}, "notes_on_the_results": {"cautions": ["In this cell, some interpolated modes away from Γ are imaginary, and are left out."]}}, "dielectric_response": {"method": "Perturbation theory in r²SCAN+rVV10 by our DFT code, on one shifted k-point, with the ions' part from the harmonic modes at Γ. One soft mode can dominate that part in a cell.", "known_error": "These weren't checked against measurements, and defect levels in a quenched cell's gap can inflate them. In 99 chalcogenide cells the electronic constant was a median 6% above that of a method in VASP, and the static one 9%. In this cell, the program warned that the k-points may be too few for this response.", "electronic_dielectric_constant": 26.8, "static_dielectric_constant": 76.2, "mean_born_charges_e": {"Sb": 2.19, "Se": -2.99, "Te": -2.6}}, "notes_on_the_results": {"remarks": ["4 of the 6 melts showed Bragg peaks at first, and ended amorphous only when cooled again, faster.", "1 of the 6 melts ended with crystallites or stacked layers, and is left out."]}, "run_times": ["r²SCAN+rVV10 relaxation, perturbation theory with a field and Allen–Feldman sums in our DFT code (98 atoms): 1,245 s on 16 vCPUs (AMD EPYC)."]}